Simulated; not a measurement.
{"formula": "Zr2FeNiIr2Al2", "space_group": "P-4m2", "property": "surface energy and work function", "of": {"face": "(1 0 1)", "terminations": ["half a plane of FeNi, with 2 Zr at 0.90 Å beneath it as cut", "half a plane of FeNi, with 2 Al at 0.90 Å beneath it as cut"]}, "method": {"name": "r²SCAN on a slab", "program": "dft", "known_error": "In our r²SCAN tests on four faces of Fe and Ni, work functions were 0.25 to 1.0 eV too low, and Fe's mean surface energy matched measurement; other magnets' are untested."}, "notes": ["The slab was started in the crystal's magnetic order, and no other was tried at the face.", "The surface stress is rough: in our test on one face of a metal, it went from 0.8 to 1.9 N/m with the mesh and the thickness.", "The moments are sizes, for each element's outermost atoms, however deep those lie. Each is within a sphere whose radius is about 0.4 of its atom's shortest bond, so a change in that bond at the face changes the value by that alone.", "The cut leaves half of one plane on each side, and a face that ends in a whole plane can have very different values.", "The slab's two sides differ, so its energy and stress are their means, and any pair of numbers is in the order of the terminations.", "The slab is bare and stoichiometric. A learned potential (PET-OMat) chose its cut and starting positions, from which r²SCAN relaxed it, with its middle held. A reconstruction may have been missed, and no other thickness was tried.", "The values leave out spin–orbit coupling.", "The remaining notes are on the crystal's structure and ground state.", "r²SCAN puts the magnetic metals Cr, Fe and Co too low in energy beside many of their compounds, so one that has been made can seem unstable, most of all where that element is among its competing phases.", "r²SCAN can give a metal moments that are too large, or that the real one lacks, and can choose the wrong order."], "values": {"mean_surface_energy_J_per_m2": 2.02, "work_function_eV": [3.4, 4.3], "mean_tensile_surface_stress_averaged_over_directions_N_per_m": 1.9, "outer_atoms_move_out_from_slab_middle_A": [{"Ni": -0.56, "Fe": -0.3}, {"Ni": -0.41, "Fe": -0.23}], "moment_within_spheres_of_topmost_atoms_μB": [{"Fe": 2.85}, {"Fe": 2.89}], "their_moment_within_spheres_in_the_crystal_μB": [{"Fe": 1.86}, {"Fe": 1.86}]}, "structure": {"cell": {"a": 4.424, "c": 6.171}, "sites": [["Zr", "2g", 0, 0.5, 0.25], ["Fe", "1a", 0, 0, 0], ["Ni", "1c", 0.5, 0.5, 0.5], ["Ir", "1b", 0.5, 0.5, 0], ["Ir", "1d", 0, 0, 0.5], ["Al", "2g", 0, 0.5, 0.7536]], "relaxed_in": "r²SCAN", "starting_structure": "a calculated one from the Open Quantum Materials Database", "slab": {"atoms": 48, "thickness_A": 10.8, "surface_cell": {"a": 7.59, "b": 8.85, "gamma": 90.0}}}, "ground_state": {"method": "r²SCAN", "program": "dft", "energy_above_hull_meV_per_atom": 67, "magnetic_order": "antiferromagnetic"}, "notes_on_the_results": {"notes": ["The cut breaks 17.9 Zr–Al (3.06 to 3.13 Å), 8.9 Fe–Ir (3.09 to 3.13 Å), 8.9 Ni–Ir (3.09 to 3.13 Å), 6.0 Fe–Al (2.68 Å), 6.0 Ir–Al (2.68 to 2.71 Å), 6.0 Ni–Al (2.71 Å), 6.0 Zr–Fe (2.70 Å), 6.0 Zr–Ir (2.70 Å) and 6.0 Zr–Ni (2.70 Å) bonds per nm², for the two new faces together.", "Another cut of this face gives 1.96 J/m², as the mean of its two sides."]}, "run_times": {"this_property": ["The learned potential PET-OMat, first guess at the structure, which DFT may not use (16 atoms): 12 s on 4 vCPUs (AMD EPYC).", "The learned potential PET-OMat, screening and relaxations of candidate slabs, 4 runs (at most 96 atoms): from 26 s (1 face) to 3.4 min (12 faces) on 16 vCPUs (AMD EPYC), summing to 5.2 min.", "r²SCAN relaxation in a fixed cell, 5 runs (spin-polarised, cell with vacuum): from 75 s (32 atoms, 36 k-points, 5 steps) to 7.5 min (48 atoms, 25 k-points, 8 steps) on 16 vCPUs, summing to 20 min.", "r²SCAN single point, 8 runs (spin-polarised): from 74 s (16 atoms, 891 k-points) to 10 min (16 atoms, 1,064 k-points) on 16 vCPUs, summing to 39 min.", "Together these used 17 vCPU-hours.", "These runs were for 5 cuts of its faces together."]}}